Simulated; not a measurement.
{"series": "The ions of Si(OH)ₙ(OMe)2, in the gas", "what_changes": "the number of OH ligands, n", "about": "These values are gathered from the members' own records, and the series may have further members that aren't given here. A pair of members is compared in the methods that have both. The methods disagree on it if two put it in opposite orders, each by more than any stated margin, and it's otherwise too close to tell if one is within that margin. Signs are counted likewise. A percentage is null where the mean size is within the margin. Agreement between methods doesn't show that they're right.", "quantities": [{"quantity": "the vertical ionisation energy, in eV", "methods_and_checks": ["Single points in PySCF, in a triple-zeta basis with diffuse functions (quadruple zeta for CCSD(T)), on ωB97X-D3(BJ) structures, with a shared spin–orbit shift and, unless the value is vertical, zero-point energy. A member may never have been made. The check that follows covers only the members that are marked as within it. On 58 measured vertical ionisation energies of main-group molecules (all closed-shell, and mostly halides, hydrides and organics), ωB97M-V is off by a mean of 0.14 eV (1.3%), which passes the limit of 3% that was set beforehand, as do its trends."], "members": [{"member": "Si(OMe)2", "ωB97M-V": 9.24, "PBE0-D3(BJ)": 9.05, "r²SCAN-D4": 8.9, "B2GP-PLYP-D3(BJ)": 9.09, "CCSD(T)": 9.25}, {"member": "Si(OH)(OMe)2", "ωB97M-V": 7.69, "PBE0-D3(BJ)": 7.85, "r²SCAN-D4": 7.78, "B2GP-PLYP-D3(BJ)": 7.76, "CCSD(T)": 7.79}, {"member": "Si(OH)2(OMe)2", "ωB97M-V": 10.69, "PBE0-D3(BJ)": 10.24, "r²SCAN-D4": 9.84, "B2GP-PLYP-D3(BJ)": 10.66, "CCSD(T)": 10.96}], "agreement": {"margin": 0.05, "all methods": {"on_each_member's_sign": {"agree": 3, "disagree": 0}, "on_each_pair's_order": {"agree": 3, "disagree": 0}}, "PBE0-D3(BJ) against ωB97M-V": {"on_each_member's_sign": {"agree": 3, "disagree": 0}, "on_each_pair's_order": {"agree": 3, "disagree": 0}, "mean_difference": -0.16, "mean_absolute_difference_as_percent_of_the_mean_size": 2.9, "mean_absolute_difference_in_changes_between_members_as_percent_of_their_mean_size": 20.3}, "r²SCAN-D4 against ωB97M-V": {"on_each_member's_sign": {"agree": 3, "disagree": 0}, "on_each_pair's_order": {"agree": 3, "disagree": 0}, "mean_difference": -0.367, "mean_absolute_difference_as_percent_of_the_mean_size": 4.6, "mean_absolute_difference_in_changes_between_members_as_percent_of_their_mean_size": 31.3}, "B2GP-PLYP-D3(BJ) against ωB97M-V": {"on_each_member's_sign": {"agree": 3, "disagree": 0}, "on_each_pair's_order": {"agree": 3, "disagree": 0}, "mean_difference": -0.0367, "mean_absolute_difference_as_percent_of_the_mean_size": 0.9, "mean_absolute_difference_in_changes_between_members_as_percent_of_their_mean_size": 7.3}, "CCSD(T) against ωB97M-V": {"on_each_member's_sign": {"agree": 3, "disagree": 0}, "on_each_pair's_order": {"agree": 3, "disagree": 0}, "mean_difference": 0.127, "mean_absolute_difference_as_percent_of_the_mean_size": 1.4, "mean_absolute_difference_in_changes_between_members_as_percent_of_their_mean_size": 8.7}}}, {"quantity": "the adiabatic ionisation energy, in eV", "methods_and_checks": ["Single points in PySCF, in a triple-zeta basis with diffuse functions (quadruple zeta for CCSD(T)), on ωB97X-D3(BJ) structures, with a shared spin–orbit shift and, unless the value is vertical, zero-point energy. A member may never have been made. Each ion has the lowest form that any start reached. Other isomers weren't searched for, and may lie lower. The check that follows covers only the members that are marked as within it. On 34 measured adiabatic ionisation energies of main-group molecules (mostly small hydrides, halides and alkyls, and none of Ga, In, Sn or Zn), ωB97M-V is off by a mean of 0.16 eV (1.6%), which passes the limit of 3% that was set beforehand, as do its trends."], "members": [{"member": "Si(OMe)2", "ωB97M-V": 8.6, "PBE0-D3(BJ)": 8.42, "r²SCAN-D4": 8.27, "B2GP-PLYP-D3(BJ)": 8.43, "CCSD(T)": 8.6}, {"member": "Si(OH)(OMe)2", "ωB97M-V": 6.14, "PBE0-D3(BJ)": 6.36, "r²SCAN-D4": 6.41, "B2GP-PLYP-D3(BJ)": 6.19, "CCSD(T)": 6.23}, {"member": "Si(OH)2(OMe)2", "ωB97M-V": 9.78, "PBE0-D3(BJ)": 9.52, "r²SCAN-D4": 9.26, "B2GP-PLYP-D3(BJ)": 9.89, "CCSD(T)": 9.99}], "agreement": {"margin": 0.05, "all methods": {"on_each_member's_sign": {"agree": 3, "disagree": 0}, "on_each_pair's_order": {"agree": 3, "disagree": 0}}, "PBE0-D3(BJ) against ωB97M-V": {"on_each_member's_sign": {"agree": 3, "disagree": 0}, "on_each_pair's_order": {"agree": 3, "disagree": 0}, "mean_difference": -0.0733, "mean_absolute_difference_as_percent_of_the_mean_size": 2.7, "mean_absolute_difference_in_changes_between_members_as_percent_of_their_mean_size": 13.2}, "r²SCAN-D4 against ωB97M-V": {"on_each_member's_sign": {"agree": 3, "disagree": 0}, "on_each_pair's_order": {"agree": 3, "disagree": 0}, "mean_difference": -0.193, "mean_absolute_difference_as_percent_of_the_mean_size": 4.6, "mean_absolute_difference_in_changes_between_members_as_percent_of_their_mean_size": 21.7}, "B2GP-PLYP-D3(BJ) against ωB97M-V": {"on_each_member's_sign": {"agree": 3, "disagree": 0}, "on_each_pair's_order": {"agree": 3, "disagree": 0}, "mean_difference": -0.00333, "mean_absolute_difference_as_percent_of_the_mean_size": 1.3, "mean_absolute_difference_in_changes_between_members_as_percent_of_their_mean_size": 7.7}, "CCSD(T) against ωB97M-V": {"on_each_member's_sign": {"agree": 3, "disagree": 0}, "on_each_pair's_order": {"agree": 3, "disagree": 0}, "mean_difference": 0.1, "mean_absolute_difference_as_percent_of_the_mean_size": 1.2, "mean_absolute_difference_in_changes_between_members_as_percent_of_their_mean_size": 5.8}}}, {"quantity": "the peak of the total cross section for ionisation by electrons, in Å²", "methods_and_checks": ["The binary-encounter-Bethe (BEB) model, on PySCF's Hartree–Fock orbitals with its threshold moved to DFT's ionisation energy, or on G₀W₀'s levels from ωB97X-D3(BJ). Both have core potentials beyond Ne. On 13 measured peak cross sections of main-group molecules (etchants, CO2 and halides of Si, Ga, Ge and Sn), BEB on Hartree–Fock's levels is off by a mean of 1.54 Å² (20.6%), and it misses the limits that were set beforehand (20% in values, 50% in their differences, and 85% of those with the right sign). On those 13, BEB on G₀W₀'s levels is off by 22.7%, and misses the limits too. On 7 more (alcohols, oxides of nitrogen and C2H2), which are too few to judge, the two are off by 12.5% and 20.6%, or 16.1% and 19.5% with a rough value for SiMe4."], "members": [{"member": "Si(OMe)2", "BEB on Hartree–Fock's levels": 11.3, "BEB on G₀W₀'s levels": 12.7}, {"member": "Si(OH)(OMe)2", "BEB on Hartree–Fock's levels": 12.7, "BEB on G₀W₀'s levels": 14.4}, {"member": "Si(OH)2(OMe)2", "BEB on Hartree–Fock's levels": 13.9, "BEB on G₀W₀'s levels": 15.9}], "agreement": {"BEB on G₀W₀'s levels against BEB on Hartree–Fock's levels": {"on_each_member's_sign": {"agree": 3, "disagree": 0}, "on_each_pair's_order": {"agree": 3, "disagree": 0}, "mean_difference": 1.7, "mean_absolute_difference_as_percent_of_the_mean_size": 13.5, "mean_absolute_difference_in_changes_between_members_as_percent_of_their_mean_size": 23.1}}}, {"quantity": "the mean static electronic polarisability, in Å³", "methods_and_checks": ["ωB97M-V without its VV10 term, in PySCF, with all electrons in x2c-TZVPPall and diffuse functions. The polarisability is the electronic part alone, from the dipole in small static fields. The check that follows covers only the members that are marked as within it. On 16 measured polarisabilities (of hydrides, halides, three metallocenes and OsO4), ωB97M-V is off by a mean of 0.31 Å³ (3.6%), which passes the limit of 6% that was set beforehand, as do its trends."], "members": [{"member": "Si(OMe)2", "ωB97M-V": 9.55}, {"member": "Si(OH)(OMe)2", "ωB97M-V": 10.2}, {"member": "Si(OH)2(OMe)2", "ωB97M-V": 9.51}]}]}